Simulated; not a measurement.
{"formula": "BaCoTeO5", "space_group": "C2/c", "property": "dielectric response", "method": {"name": "r²SCAN+U (U = 2.3 eV on Co) finite displacements for the vibrations and the Born charges, by forces and Berry phases, and HSE06 perturbation theory for the electronic permittivity, at 0 K, in its magnetic order", "program": "dft", "known_error": "In our tests of this method on magnetic insulators in which HSE06 gave a value, most of them with a U, the electronic permittivity was typically 5% from the measured one (12 crystals, whose mean errors reached 10%), and the static one typically 7% (15, many measured at room temperature, whose mean errors reached 21%)."}, "notes": ["Perturbation theory here doesn't take r²SCAN with spin, so the electronic permittivity is HSE06's, on the same structure.", "The indices and the reflectance, at normal incidence, hold well below the gap and above the vibrations, and the polarisability is by Clausius and Mossotti's relation. A single permittivity is a mean over directions, and the single index and the reflectance follow from the mean electronic permittivity. The principal indices are listed lowest first, and the birefringence is their spread.", "Tensors have x along a and y in the plane of a and b, and a Born tensor is that of the atom at its site's listed position, with a row for each direction of the field. An element's sites are numbered in the structure's order.", "The listed frequencies are harmonic, at Γ and transverse, with each degenerate set given once, and a negative one is imaginary. Stability away from Γ wasn't calculated.", "The values leave out spin–orbit coupling.", "The remaining notes are on the crystal's structure and ground state.", "In our tests on oxides, the gap in r²SCAN with a U missed measured ones by 0.5 eV on average, and was about as often too wide as too narrow.", "r²SCAN+U can choose the wrong magnetic order, or give one to a crystal that really has none."], "caution": "Some of these results are doubtful; see the notes after them.", "structure": {"cell": {"a": 6.959, "b": 9.649, "c": 7.454, "beta": 112.23}, "sites": [["Ba", "4e", 0, 0.3367, 0.25], ["Co", "4e", 0, 0.6924, 0.25], ["Te", "4a", 0, 0, 0], ["O", "4e", 0, 0.0605, 0.25], ["O", "8f", 0.0912, 0.1843, 0.5873], ["O", "8f", 0.2154, 0.4389, 0.9225]], "relaxed_in": "r²SCAN+U (U = 2.3 eV on Co)", "starting_structure": "a calculated one from the Alexandria database"}, "values": {"static_permittivity": 11.9, "electronic_permittivity": 3.68, "ionic_permittivity": 8.18, "refractive_index": 1.92, "principal_refractive_indices": [1.874, 1.936, 1.945], "birefringence": 0.072, "reflectance_below_the_gap": 0.099, "electronic_polarisability_Å3_per_formula_unit": 13.0, "static_permittivity_tensor": [[12.1, 0, -2.3], [0, 9.05, 0], [-2.3, 0, 14.4]], "electronic_permittivity_tensor": [[3.61, 0, 0.12], [0, 3.78, 0], [0.12, 0, 3.65]], "born_charges_e": [{"site": "Ba", "mean": 2.75, "tensor": [[2.8, 0, 0.39], [0, 2.98, 0], [0.36, 0, 2.48]]}, {"site": "Co", "mean": 2.26, "tensor": [[2.01, 0, 0.35], [0, 2.57, 0], [-0.01, 0, 2.2]]}, {"site": "Te", "mean": 5.44, "tensor": [[5.28, 0.07, -0.46], [0.35, 4.93, -0.05], [0.14, 0.48, 6.12]]}, {"site": "O1", "mean": -2.24, "tensor": [[-1.56, 0, 0.97], [0, -1.72, 0], [0.84, 0, -3.43]]}, {"site": "O2", "mean": -2.04, "tensor": [[-1.83, 0.13, 0.02], [0.07, -2.37, -0.37], [-0.02, -0.4, -1.93]]}, {"site": "O3", "mean": -2.07, "tensor": [[-2.43, -0.45, -0.64], [-0.52, -2.01, -0.24], [-0.65, -0.22, -1.76]]}], "infrared_active_frequencies_cm-1": [56, 122, 138, 161, 182, 193, 210, 221, 242, 276, 277, 335, 340, 365, 370, 416, 430, 452, 465, 598, 610, 621, 690, 703], "permittivity_that_each_adds": [2.28, 0.03, 0.03, 0.04, 0.8, 0.2, 0.09, 0.43, 0.13, 1.27, 0.32, 0.04, 0.27, 0.32, 0.05, 0.0, 0.7, 0.25, 0.07, 0.29, 0.23, 0.18, 0.04, 0.11], "other_optical_frequencies_cm-1": [-20, 57, 113, 132, 178, 184, 218, 232, 238, 304, 335, 360, 382, 439, 466, 504, 559, 567, 594, 693, 772], "highest_polar_longitudinal_frequency_cm-1": 772}, "ground_state": {"method": "r²SCAN+U", "program": "dft", "energy_above_hull_meV_per_atom": 32, "magnetic_order": "antiferromagnetic"}, "notes_on_the_results": {"notes": ["Of the 8.18 that the ions add to the mean permittivity, 2.28 comes from the vibration at 56 cm⁻¹ (kinetic energy 60% Ba, 25% Te and 14% O), 1.27 from that at 276 cm⁻¹ (77% O and 16% Te) and 0.80 from that at 182 cm⁻¹ (36% Co, 29% O and 26% Te).", "The lowest optical vibration's kinetic energy is 51% O, 29% Ba and 20% Co, and the highest one's 99% O.", "The lowest frequency is too near zero to tell whether the crystal would distort, since for such a vibration a real one under 25 cm⁻¹ can't be told from an imaginary one.", "By site, the lowest vibration's kinetic energy is 29% Ba, 27% O1, 21% O3 and 20% Co.", "The structure's symmetry forbids piezoelectricity.", "For comparison, the crystal was relaxed again and calculated wholly in PBEsol, with a U of 3.32 eV on Co. Its volume there is 0.5% smaller. Its gap on the k-mesh is then 1.31 eV. That gives a mean electronic permittivity of 4.53 and a static one of 13.8, with the lowest vibration at 18i cm⁻¹. That relaxation, and any run in PBEsol with phonons or Berry phases, count in this record's times, but not in its values."]}, "run_times": {"this_property": ["r²SCAN+U finite-difference Γ-point phonons with their ground state (32 atoms, 40 k-points, spin-polarised): 18 min on 16 vCPUs (AMD EPYC).", "r²SCAN+U single point with Berry-phase polarisation, 25 runs (32 atoms, 60 k-points, spin-polarised): 17 s to 1.7 min each on 16 vCPUs, summing to 25 min.", "HSE06 single point (32 atoms, 12 k-points, spin-polarised): 8.6 min on 16 vCPUs (AMD EPYC).", "HSE06 DFPT permittivity and Born charges with their ground state (32 atoms, 12 k-points, further k-points of its own for the field's response, spin-polarised): 6.9 min on 32 vCPUs (AMD EPYC).", "PBEsol+U single point, 2 runs (32 atoms, 24 k-points, spin-polarised): 19 to 24 s each on 4 vCPUs (AMD EPYC).", "PBEsol+U single point (32 atoms, 90 k-points, spin-polarised): 19 s on 16 vCPUs (AMD EPYC).", "PBEsol+U search for the lowest filling of the orbitals (32 atoms, 8 k-points, spin-polarised, light settings): 78 s on 4 vCPUs (AMD EPYC).", "PBEsol+U relaxation (32 atoms, 24 k-points, spin-polarised, 6 steps): 21 s on 16 vCPUs (AMD EPYC).", "PBEsol+U single point with band energies, 2 runs (32 atoms, 90 k-points, spin-polarised): 26 s (bands at 20 k-points) and 57 s (bands at 80 k-points) on 16 vCPUs (AMD EPYC).", "PBEsol+U DFPT Γ-point phonons, permittivity and Born charges with their ground state (32 atoms, 48 k-points, further k-points of its own for the field's response, spin-polarised): 6.7 min on 16 vCPUs (AMD EPYC).", "Together these used 20 vCPU-hours."]}}